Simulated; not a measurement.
{"formula": "La3Ni7Pd2", "space_group": "R-3m", "property": "electric field gradients and quadrupole couplings", "method": {"name": "r²SCAN", "program": "our DFT code", "known_error": "In our tests on 74 crystals, 83 quadrupole couplings of various elements lay typically 10% from the measured ones, and within 25% four times in five, though small ones can be far off."}, "notes": ["The gradients are for atoms at rest. Vzz is the tensor's principal value of largest size. A coupling is the size of eQVzz/h, for the isotope's tabulated quadrupole moment Q (Stone, IAEA, INDC(NDS)-0833, 2021). A site's number counts its element's sites in the structure's order.", "The gradient at Pd is what is left of large parts that cancel. In our repeats of gradients over 0.3 × 10²¹ V/m² that passed our other checks, our DFT code's and VASP's sizes differed by over a quarter at 3 of 36 sites of Pd and 12 of 55 of Pt."], "caution": "Some of these results are doubtful; see the notes after them.", "values": {"sites": {"La1": {"Vzz_1e21_V_per_m2": 16.5, "asymmetry": 0.0, "Vzz_axis": "along c", "isotope": "139La", "quadrupole_coupling_size_MHz": 82.3, "highest_NQR_line_MHz": 17.6}, "La2": {"Vzz_1e21_V_per_m2": 0.11, "asymmetry": 0.0, "Vzz_axis": "along c", "isotope": "139La", "quadrupole_coupling_size_MHz": 0.553, "highest_NQR_line_MHz": 0.118}, "Ni1": {"Vzz_1e21_V_per_m2": -3.83, "asymmetry": 0.0, "isotope": "61Ni", "quadrupole_coupling_size_MHz": 15.0, "highest_NQR_line_MHz": 7.5}, "Ni2": {"Vzz_1e21_V_per_m2": 4.51, "asymmetry": 0.85, "isotope": "61Ni", "quadrupole_coupling_size_MHz": 17.7, "highest_NQR_line_MHz": 9.84}, "Pd": {"Vzz_1e21_V_per_m2": -9.2, "asymmetry": 0.0, "isotope": "105Pd", "quadrupole_coupling_size_MHz": 147, "highest_NQR_line_MHz": 44.1}}}, "structure": {"cell": {"a": 5.096, "c": 25.5}, "sites": [["La", "3a", 0, 0, 0], ["La", "6c", 0, 0, 0.1378], ["Ni", "3b", 0, 0, 0.5], ["Ni", "18h", 0.1656, 0.8344, 0.4188], ["Pd", "6c", 0, 0, 0.3322]], "relaxed_in": "r²SCAN", "starting_structure": "a calculated one from the Alexandria database"}, "ground_state": {"method": "r²SCAN", "program": "our DFT code", "energy_above_hull_meV_per_atom": 70, "magnetic_order": "none"}, "notes_on_the_results": {"notes": ["The gradient at Ni1 and Ni2 is less sure than the known error says. In our repeats of gradients over 0.3 × 10²¹ V/m² that passed our other checks, our DFT code's and VASP's sizes differed by over a quarter at 17 of 48 sites of Ni and 12 of 44 of Ir, against 4% of all others.", "At Ni1, Ni2 and Pd, a coarser mesh of k-points may change the gradient by up to a quarter, or by 0.04 × 10²¹ V/m² where it is small.", "Where the asymmetry is near 1, Vzz's sign and axis say little."]}, "run_times": {"this_property": ["Our DFT code, r²SCAN single point with electric field gradients (12 atoms, 1,323 k-points): 17 s on 16 vCPUs (AMD EPYC).", "Our DFT code, r²SCAN single point with electric field gradients (12 atoms, 500 k-points): 62 s on 4 vCPUs (Intel Xeon).", "Together these used 8.7 vCPU-minutes."]}}